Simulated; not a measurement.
{"formula": "Ba4MgSn3O12", "space_group": "Im-3m", "property": "magnetic ordering temperature, exchange couplings and magnons", "method": {"name": "r²SCAN linear response, with a classical Monte Carlo", "program": "The DFT code and UppASD 6.0.2"}, "notes": ["These values belong to the calculated collinear order, which may well not be the real one, and another order would have others.", "The spins are turned slightly, with all the electrons free to relax, and the energy is mapped on E = −Σ J e·e over pairs of unit vectors, so a positive J favours parallel spins.", "The Curie–Weiss temperature is much rougher than an ordering temperature, and can have the wrong sign where couplings compete.", "A coupling's neighbours are the number of such pairs that an atom of its first site has, on average.", "An element's sites are numbered as they come in the structure.", "The values leave out spin–orbit coupling.", "The remaining notes are on the crystal's structure and ground state.", "r²SCAN can give a metal moments that are too large, or that the real one lacks, and can choose the wrong order."], "caution": "Some of these results are doubtful; see the notes after them.", "structure": {"cell": {"a": 8.28}, "sites": [["Ba", "8c", 0.25, 0.25, 0.25], ["Mg", "2a", 0, 0, 0], ["Sn", "6b", 0, 0.5, 0.5], ["O", "12d", 0.25, 0, 0.5], ["O", "12e", 0.2543, 0, 0]], "relaxed_in": "r²SCAN", "starting_structure": "a calculated one from the Alexandria database"}, "values": {"curie_temperature_K": 154, "mean_field_temperature_K": 199, "curie_weiss_temperature_K": 199, "model_keeps_the_order": true, "magnon_bandwidth_meV": 439, "spin_wave_stiffness_meV_Å2": 932, "exchange_stiffness_pJ_per_m": 2.6, "mean_spins_with_what_they_induce_μB": {"O2": 0.33}, "chief_couplings": [{"pair": "O2–O2", "distance_Å": 2.98, "neighbours": 4, "J_meV": 6.7}, {"pair": "O2–O2", "distance_Å": 4.07, "neighbours": 1, "J_meV": 10.2}, {"pair": "O2–O2", "distance_Å": 4.21, "neighbours": 1, "J_meV": 1.7}, {"pair": "O2–O2", "distance_Å": 5.04, "neighbours": 8, "J_meV": 0.22}, {"pair": "O2–O2", "distance_Å": 5.86, "neighbours": 4, "J_meV": 1.3}, {"pair": "O2–O2", "distance_Å": 6.52, "neighbours": 8, "J_meV": 0.4}, {"pair": "O2–O2", "distance_Å": 8.73, "neighbours": 4, "J_meV": 0.6}]}, "ground_state": {"method": "r²SCAN", "program": "dft", "energy_above_hull_meV_per_atom": 85, "magnetic_order": "ferromagnetic"}, "notes_on_the_results": {"notes": ["No d or f shell in it has a moment of over 0.25 μB, so the model takes the atoms with the largest moments for its spins. Such moments needn't act as rigid spins, so its temperatures may be far off.", "An oxide or a halide without a gap is often a false metal, whose couplings can be far from the real crystal's.", "In this calculation it is a metal.", "All of one atom's couplings add up to: O2 +51.5 meV. The model fades them out between 12 and 24 Å, and each sum is of the faded ones, though the chief couplings are given whole.", "In the model this order is stable against every small turn, so no spiral, canting or other order lies lower.", "Moments this small change their size as they turn, which the model leaves out, so the temperatures may be wrong by a factor of two or more.", "The magnons are from linear spin-wave theory without anisotropy. The higher magnons would be broadened by the electrons' spin flips. The model holds these small moments at a fixed size, so its magnons may be far off.", "The response is on a k-mesh of 343 points, with a smearing of 0.1 eV.", "A metal's distant couplings converge slowly. In our test on 142 metals of up to 16 atoms, by the force theorem, a k-mesh 1.5 times as fine, with the couplings faded out by 36 Å, changed the mean-field temperature by a median 1%. It changed those stiffnesses and magnon speeds that we would give as values by a median 3%, and one in ten by over 14%, and it reversed the order's stability against small turns in 9 of the metals.", "The remaining notes are on the crystal's structure and ground state.", "The ground state's Fermi level lies about 0.3 eV below a gap of about 2.9 eV, with 2 holes between them for every 20 atoms. The crystal's carriers and moments are those of holes in its anions' p bands. A functional without exact exchange spreads such holes too far, and so can a hybrid on the same symmetric structure. A real crystal would probably trap them, on single anions or in bonds between two, and not be a magnetic metal."]}, "run_times": {"this_property": ["r²SCAN single point (20 atoms, 4×4×4 k-mesh, spin-polarised, light settings): 7 s on 4 vCPUs (AMD EPYC).", "r²SCAN single point with exchange couplings (20 atoms, 7×7×7 k-mesh, spin-polarised): 3.6 min on 8 vCPUs (Intel Xeon).", "UppASD, classical Heisenberg Monte Carlo temperature scan with the model's ground state and spin waves (6 spins and 3,606 couplings per cell, supercells of some thousands of spins): 6.0 min on 2 vCPUs (AMD EPYC).", "Together these used 41 vCPU-minutes."]}}